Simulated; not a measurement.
{"formula": "GaAl3O6", "space_group": "R-3", "property": "point defect", "of": {"defect": "O vacancy", "site": ["O", "18f", 0.0011, 0.3114, 0.1259]}, "method": {"name": "HSE06 supercell at one k-point, with the atoms held where r²SCAN left them after a search in PBEsol, and corrected for its size", "program": "VASP 6.6.1, with our DFT code for the band gap and the permittivities, and pydefect 0.10.1 for the correction", "known_error": "Seven anion vacancies' levels were 0.5 eV from measured ones on average."}, "notes": ["The remaining notes are on the crystal's structure and ground state.", "The gap in r²SCAN is typically 20 to 30% too narrow, by our tests."], "caution": "Some of these results are doubtful; see the notes after them.", "structure": {"cell": {"a": 4.816, "c": 26.233}, "sites": [["Ga", "6c", 0, 0, 0.0722], ["Al", "6c", 0, 0, 0.1751], ["Al", "6c", 0, 0, 0.3246], ["Al", "6c", 0, 0, 0.4272], ["O", "18f", 0.0011, 0.3114, 0.1259], ["O", "18f", 0.0115, 0.7051, 0.3746]], "relaxed_in": "r²SCAN", "starting_structure": "an ordered model of a disordered alloy, made by putting other elements into a structure from the Materials Project or the Crystallography Open Database and relaxing it with the learned potential PET-OMat"}, "values": {"host_band_gap_eV": 6.88, "stable_charges": [2, 1, 0], "further_charges_may_be_stable": true, "transition_levels": [{"charges": "+2/+1", "above_valence_band_eV": 3.61, "below_conduction_band_eV": 3.27}, {"charges": "+1/0", "above_valence_band_eV": 3.96, "below_conduction_band_eV": 2.92}]}, "ground_state": {"method": "r²SCAN", "program": "our DFT code", "energy_above_hull_meV_per_atom": 13, "magnetic_order": "none"}, "notes_on_the_results": {"notes": ["Charges from +2 to 0 were calculated, in a supercell of 80 atoms whose images lie 9.6 Å apart. There, at one mean-value k-point, away from Γ, VASP relaxed seven defect structures with PBEsol, and then, with r²SCAN, the best at each charge that the defect held. A relaxation stops, often at its first step in the second functional, once it is predicted to gain under 4 meV more in the first or 8 meV in the second, and that gain is counted. One that runs out of steps may have up to 50 meV left. The size correction (after Kumagai and Oba) uses a static permittivity of 10.0 to 12.8 by axis. Of two sites it is on the one that is lowest at a charge of +2, by 0.15 eV in PBEsol. Its other charges were started only there, and on another site its levels may differ.", "VASP then ran HSE06 on three of the defect's structures and on the perfect cell, with the atoms held. Those are the states that were stable in r²SCAN or might become so, and the hybrid hasn't tested any other charge. The valence-band top is the perfect cell's highest level, moved by r²SCAN's step from its k-point to the true top, and the gap of 6.9 eV is HSE06's by our DFT code.", "As the Fermi level rises through the gap, the defect's charge seems to go from +2 to +1, then 0. (+2/+1) lies 3.61 eV above the valence-band top and 3.27 eV below the conduction-band bottom. (+1/0) lies 3.96 eV above the valence-band top and 2.92 eV below the conduction-band bottom. No negative state was found to be stable in the gap.", "Counting from the valence-band top, the study from r²SCAN's energies, in the same gap, has (+2/+1) at 3.60 eV; (+1/0) at 4.05 eV.", "At a charge of +2, its 3 nearest Al (at first 1.86 to 1.98 Å away) move about 0.3 Å outwards, and its nearest Ga (at first 2.06 Å away) moves about 0.15 Å outwards. At a charge of +1, with one unpaired electron and 57% of the atoms' spin on one Ga, two Al and three O, its 3 nearest Al (at first 1.86 to 1.98 Å away) move about 0.15 Å outwards, and its nearest Ga (at first 2.06 Å away) moves by under 0.05 Å on average. At a charge of 0, its 3 nearest Al (at first 1.86 to 1.98 Å away) move by under 0.05 Å on average, and its nearest Ga (at first 2.06 Å away) moves about 0.2 Å inwards.", "No run was made at a negative charge, since the search stops where PBEsol shows no level of the defect's own for more electrons, so such a state isn't ruled out.", "The study in r²SCAN has these doubts, which the hybrid hasn't tested. A separate search, for the crystal's neutral vacancies, which our DFT code relaxed from a learned potential's guesses, found this defect lower, with a formation energy at the valence-band top of 2.77 eV at a charge of 0, though perhaps on another site. So a stable charge or a level may be missing or wrong here.", "HSE06 often makes so wide a gap too narrow, by a few tenths of an eV or, in the widest, by over 2 eV, so levels may lie further from one edge or both than is given, and one just inside the true gap may be missed."]}, "run_times": {"this_property": ["Our DFT code, r²SCAN single point (20 atoms, 50 k-points): 4 s on 4 vCPUs (AMD EPYC 9R45).", "Our DFT code, HSE06 single point with band energies (20 atoms, 32 k-points, bands at 1 k-point): 32 s on 16 vCPUs (AMD EPYC).", "Our DFT code, r²SCAN single point with band energies (20 atoms, 108 k-points, bands at 4 k-points): 10 s on 4 vCPUs (AMD EPYC).", "Our DFT code, r²SCAN DFPT Γ-point phonons, permittivity and Born charges with their ground state (20 atoms, 50 k-points, 50-point k-mesh for the density and further k-points of its own for the field's response): 23 s on 16 vCPUs (AMD EPYC).", "pydefect, finite-size charge corrections, 9 runs: 2 s each on 4 vCPUs (Intel Xeon), summing to 18 s.", "Its runs, timed or not, include those on the perfect crystal, and the semilocal search for the defect's structures."]}}